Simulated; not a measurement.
{"formula": "WRuZn", "space_group": "P4/nmm", "property": "plasma frequency and Fermi velocity", "method": {"name": "r²SCAN", "program": "The DFT code and BoltzTraP2 26.3.1", "known_error": "In our tests on 28 metals, its plasma frequencies missed the measured ones by 13% in the median and were mostly too high, most of all in the magnets Fe and FeSn, at 1.7 and 2.6 times the measured."}, "notes": ["BoltzTraP2 interpolated the bands from 10230 irreducible k-points. The sums over the Fermi surface are at 300 K, without spin–orbit coupling. The plasma frequency is Drude's, unscreened. All electrons are taken to have one mean free path λ, which isn't calculated. Correlations that make electrons heavier are left out."], "structure": {"origin_choice": 2, "cell": {"a": 3.106, "c": 8.957}, "sites": [["W", "2c", 0.25, 0.25, 0.0931], ["Ru", "2c", 0.25, 0.25, 0.7489], ["Zn", "2c", 0.25, 0.25, 0.4254]], "relaxed_in": "r²SCAN", "starting_structure": "a calculated one from the Alexandria database"}, "values": {"plasma_frequency_eV": 3.21, "rms_fermi_velocity_1e5_m_per_s": 4.63, "resistivity_times_mean_free_path_1e-16_ohm_m2": 23.4, "lowest_plasma_frequency_eV": 1.52, "highest_plasma_frequency_eV": 3.79, "resistivity_times_mean_free_path_along_best_axis_1e-16_ohm_m2": 16.6, "resistivity_times_mean_free_path_along_worst_axis_1e-16_ohm_m2": 133}, "ground_state": {"method": "r²SCAN", "program": "dft", "energy_above_hull_meV_per_atom": 66, "magnetic_order": "none"}, "notes_on_the_results": {"notes": ["The plasma frequency is 3.79 eV in the ab plane and 1.52 along c, with a root mean square of 3.21. On their own k-mesh, these sums have 0.27 states per eV and atom at the Fermi level.", "The resistivity times λ is 16.6 × 10⁻¹⁶ Ω m² in the ab plane and 133 along c, with a harmonic mean of 23.4."]}, "run_times": {"this_property": ["r²SCAN single point with band energies, 7 runs (6 atoms, 486 k-points): from 10 s (bands at 98 k-points) to 22 s (bands at 320 k-points) on 4 vCPUs (AMD EPYC), summing to 2.1 min.", "r²SCAN single point with band energies, 9 runs (6 atoms, 486 k-points): from 7 s (bands at 528 k-points) to 18 s (bands at 2,046 k-points) on 16 vCPUs (AMD EPYC), summing to 2.1 min.", "BoltzTraP2, band interpolation and Boltzmann transport, 4 runs (6 atoms, 5 bands): from 5 s (98 irreducible k-points) to 21 s (1,397 irreducible k-points) on 4 vCPUs (AMD EPYC), summing to 37 s.", "BoltzTraP2, band interpolation and Boltzmann transport, 2 runs (6 atoms, 5 bands): 3.1 min (3,795 irreducible k-points) and 11 min (10,230 irreducible k-points) on 32 vCPUs (AMD EPYC).", "Together these used 8.5 vCPU-hours."]}}